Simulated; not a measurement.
{"formula": "Mn5(HAsO4)2(AsO4)2·4H2O", "space_group": "C2/c", "property": "refractive index and optical absorption", "method": {"name": "r²SCAN+U by independent particles, moved to HSE06's gap, without excitons, local fields, phonons or spin–orbit coupling", "program": "dft", "known_error": "We have no test on magnets, and in our tests on 54 other crystals with direct gaps over 1.2 eV, it missed the refractive index measured below the gap by 3% on average."}, "notes": ["In a magnet one shift for all transitions is crude, and those within an ion's own shell, which colour many such crystals, are missing.", "The onsets share the error of HSE06's gap. In our tests on eight chalcogenides of divalent manganese, HSE06 missed the measured gap by 0.3 eV on average, and was about 1 eV too narrow in the one oxide.", "The remaining notes are on the crystal's structure and ground state.", "In our tests on oxides of divalent Mn or Ni, the gap in r²SCAN with a U was mostly too narrow, by up to 1.8 eV.", "r²SCAN+U can choose the wrong magnetic order, or give one to a crystal that really has none."], "caution": "The crystal's structure or ground state is in some doubt; see the notes after the results.", "values": {"refractive_index_at_long_wavelengths": 1.71, "electronic_permittivity": 2.94, "refractive_index_at_589_nm": 1.74, "birefringence_at_long_wavelengths": 0.009, "birefringence_at_589_nm": 0.01, "abbe_number": 45, "onset_of_direct_absorption_at_1_per_μm_eV": 4.62, "onset_above_band_gap_eV": 0.88, "onset_of_direct_absorption_at_10_per_μm_eV": 5.8, "direct_absorption_at_589_nm_per_μm": 0, "efficiency_of_an_ideal_solar_cell_0.5_μm_thick_by_direct_absorption_percent": 0.0}, "measured": ["Measured: refractive index 1.723 (villyaellenite, at 589 nm, middle principal value).", "Measured: refractive index 1.729 (villyaellenite, at 589 nm, greatest principal value).", "Measured: refractive index 1.713 (villyaellenite, at 589 nm, least principal value)."], "structure": {"cell": {"a": 18.051, "b": 9.311, "c": 9.824, "beta": 96.2}, "sites": [["Mn", "4e", 0, 0.1035, 0.25], ["Mn", "8f", 0.174, 0.0296, 0.862], ["Mn", "8f", 0.1842, 0.4145, 0.8139], ["H", "8f", 0.0201, 0.2928, 0.0155], ["H", "8f", 0.0374, 0.4518, 0.8567], ["H", "8f", 0.0658, 0.4113, 0.2757], ["H", "8f", 0.2075, 0.3721, 0.525], ["H", "8f", 0.2339, 0.1499, 0.5829], ["As", "8f", 0.0838, 0.1835, 0.5876], ["As", "8f", 0.1595, 0.2614, 0.1251], ["O", "8f", 0.0107, 0.3038, 0.5765], ["O", "8f", 0.0685, 0.2712, 0.1569], ["O", "8f", 0.076, 0.0649, 0.713], ["O", "8f", 0.08, 0.4876, 0.3428], ["O", "8f", 0.0841, 0.1043, 0.4337], ["O", "8f", 0.1639, 0.2381, 0.9541], ["O", "8f", 0.1629, 0.2753, 0.6344], ["O", "8f", 0.2017, 0.1213, 0.2102], ["O", "8f", 0.2061, 0.4114, 0.177], ["O", "8f", 0.2435, 0.4227, 0.4721]], "relaxed_in": "r²SCAN+U (U = 1.7 eV on Mn)", "starting_structure": "a calculated one from the Materials Project"}, "ground_state": {"method": "r²SCAN+U", "program": "dft", "energy_above_hull_meV_per_atom": 0, "magnetic_order": "ferrimagnetic"}, "notes_on_the_results": {"notes": ["Every transition is moved up by 1.10 eV, which makes the least direct gap 3.76 eV, as in HSE06. That is also its band gap, to within 0.02 eV.", "The transition across r²SCAN+U's least direct gap, at Γ, is forbidden or nearly so: its Kane energy 2|p|²/m is under 0.01 eV. The first transition at that point whose mean Kane energy is 1 eV or more lies 2.21 eV higher.", "Direct absorption that is under 1 per μm, but can still matter in a thick piece, begins at the least direct gap of 3.76 eV.", "Some polarisation reaches 1 per μm at 4.57 eV, and at 4.67 eV all of them do, a spread of 0.11 eV. The first polarisation lies at 32° from c and the last at 24° from a, 89° apart.", "Up to 11 eV, the mean ε₂, smoothed by 0.1 eV, has a peak of 2.5 at 9.6 eV.", "The remaining notes are on the crystal's structure and ground state.", "In rougher runs, whose k-points may differ, another magnetic order lies only 1.9 meV per Mn above the one that is given, and has a gap in r²SCAN+U that is about 0.4 eV narrower."]}, "run_times": {"this_property": ["HSE06 single point with band energies (78 atoms, 6 k-points, bands at 5 k-points, spin-polarised): 60 s on 32 vCPUs (AMD EPYC).", "r²SCAN+U single point with independent-particle optics (78 atoms, 48 k-points, 514 bands, k·p interpolation between the k-points, spin-polarised): 3.6 min on 16 vCPUs (AMD EPYC).", "r²SCAN+U single point with independent-particle optics (78 atoms, 48 k-points, 1 k-point for the optics, 161 empty bands, spin-polarised): 2.7 min on 16 vCPUs (AMD EPYC).", "Together these used 2.2 vCPU-hours."]}}